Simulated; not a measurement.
{"formula": "K2BaHgAs2", "space_group": "Pmc2_1", "property": "Bader charges", "method": {"name": "r²SCAN+rVV10, with Bader's analysis of the density", "program": "our DFT code", "known_error": "In our tests on over 100 crystals, our DFT code's and VASP's mean charges of an element differed by 0.01 e in the median, and by about 0.3 e at most, in perchlorates, where our DFT code's match a calculation with all the electrons."}, "notes": ["Sites are numbered by element in the order of the structure's list, and are given only where an element's atoms differ by 0.05 e or more.", "A Bader charge is not an oxidation state: in a salt it's usually smaller, and in an alloy it also counts how the atoms share the space.", "Our own script averages the atoms' charges, and gives any maximum of the density on a bond between two like atoms of a non-metal or metalloid to those atoms.", "Electrons between the atoms, as in an electride, count as an atom's unless the density has a maximum there.", "The values leave out spin–orbit coupling."], "caution": "The crystal's structure or ground state is in some doubt; see the notes after the results.", "structure": {"cell": {"a": 4.661, "b": 9.216, "c": 8.658}, "sites": [["K", "2a", 0, 0.1719, 0], ["K", "2b", 0.5, 0.0744, 0.3282], ["Ba", "2a", 0, 0.4564, 0.3786], ["Hg", "2b", 0.5, 0.3163, 0.664], ["As", "2a", 0, 0.1651, 0.6235], ["As", "2b", 0.5, 0.3906, 0.1086]], "relaxed_in": "r²SCAN+rVV10", "starting_structure": "a calculated one from the Alexandria database"}, "values": {"mean_charges_e": {"K": 0.73, "Ba": 1.32, "Hg": -0.19, "As": -1.3}, "charges_of_unlike_sites_e": {"As1": -1.15, "As2": -1.45}, "mean_basin_volumes_Å3": {"K": 23.2, "Ba": 28.2, "Hg": 30.2, "As": 40.6}}, "ground_state": {"method": "r²SCAN+rVV10", "program": "our DFT code", "energy_above_hull_meV_per_atom": 14, "magnetic_order": "none"}, "notes_on_the_results": {"notes": ["The remaining notes are on the crystal's structure and ground state.", "The ground state's bands, in r²SCAN+rVV10, touch or overlap only slightly, and that functional can close a real gap."]}, "run_times": {"this_property": ["Our DFT code, r²SCAN+rVV10 single point with Bader charges (12 atoms, 270 k-points): 57 s on 16 vCPUs (Intel Xeon)."]}}